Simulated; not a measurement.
{"formula": "LaMn5Ge3", "space_group": "Cmcm", "property": "Bader charges", "method": {"name": "r²SCAN, with Bader's analysis of the density", "program": "our DFT code", "known_error": "In our tests on over 100 crystals, our DFT code's and VASP's mean charges of an element differed by 0.01 e in the median, and by about 0.3 e at most, in perchlorates, where our DFT code's match a calculation with all the electrons."}, "notes": ["A Bader charge is not an oxidation state: in a salt it's usually smaller, and in an alloy it also counts how the atoms share the space.", "Our own script averages the atoms' charges, and gives any maximum of the density on a bond between two like atoms of a non-metal or metalloid to those atoms.", "Electrons between the atoms, as in an electride, count as an atom's unless the density has a maximum there.", "The remaining notes are on the crystal's structure and ground state.", "A non-collinear magnetic order, of which none was calculated, may be lower.", "r²SCAN can give a metal moments that are too large, or that the real one lacks, and can choose the wrong order.", "r²SCAN's large moments on Mn made several metals' volumes over 5% too large in our tests."], "values": {"mean_charges_e": {"La": 1.58, "Mn": 0.41, "Ge": -1.21}, "mean_basin_volumes_Å3": {"La": 23.2, "Mn": 14.1, "Ge": 22.7}}, "structure": {"cell": {"a": 4.049, "b": 13.183, "c": 12.123}, "sites": [["La", "4c", 0, 0.1704, 0.25], ["Mn", "4a", 0, 0, 0], ["Mn", "8f", 0, 0.1929, 0.5519], ["Mn", "8f", 0, 0.4409, 0.1433], ["Ge", "4c", 0, 0.8715, 0.25], ["Ge", "8f", 0, 0.3807, 0.5583]], "relaxed_in": "r²SCAN", "starting_structure": "a calculated one from the Alexandria database"}, "ground_state": {"method": "r²SCAN", "program": "our DFT code", "energy_above_hull_meV_per_atom": 39, "magnetic_order": "antiferromagnetic"}, "run_times": {"this_property": ["Our DFT code, r²SCAN single point with Bader charges (36 atoms, 162 k-points, spin-polarised): 5.6 min on 16 vCPUs (Intel Xeon)."]}}